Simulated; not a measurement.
{"formula": "Sb8Se3S9", "space_group": "P-1", "property": "point defect", "of": {"defect": "Te on Sb's site", "site": ["Sb", "2i", 0.0511, 0.4671, 0.3536]}, "method": {"name": "r²SCAN+rVV10 supercell at one k-point, searched from several starting structures in PBEsol, corrected for its size, and set against HSE06's band edges", "program": "VASP 6.6.1, with our DFT code for the band edges and the permittivity, and pydefect 0.10.1 for the correction", "known_error": "Twenty donors' levels were 0.15 eV from measured ones on average, but the seven deeper than 0.1 eV were 0.4 off and the worst 1.4; formation energies were 0.5 eV off for Schottky and Frenkel pairs, nearly all in halides, and a like calculation of neutral oxygen vacancies was 0.8 eV off."}, "notes": ["Charges from +1 to −1 were calculated, in a supercell of 80 atoms whose images lie 12.2 Å apart. There, at one mean-value k-point, away from Γ, VASP relaxed twelve defect structures with PBEsol, and then, with r²SCAN+rVV10, the best at each charge that the defect held. A relaxation stops, often at its first step in the second functional, once it is predicted to gain under 4 meV more in the first or 8 meV in the second, and that gain is counted. One that runs out of steps may have up to 50 meV left. The size correction (after Kumagai and Oba) uses a static permittivity of 12 to 106 by axis. Of three sites it is on the one that is lowest at a charge of +1, by 0.02 and 0.07 eV in PBEsol. Its other charges were started only there, and on another site its levels may differ. Of the eight sites that Sb has, only three were calculated.", "Only the nearest neighbours are listed, so longer bonds may be left out.", "The remaining notes are on the crystal's structure and ground state.", "The gap in r²SCAN+rVV10 is typically 20 to 30% too narrow, by our tests."], "structure": {"cell": {"a": 7.746, "b": 11.295, "c": 12.222, "alpha": 90.31, "beta": 108.35, "gamma": 90}, "sites": [["Sb", "2i", 0.0511, 0.4671, 0.3536], ["Sb", "2i", 0.113, 0.3342, 0.9701], ["Sb", "2i", 0.1396, 0.8228, 0.5312], ["Sb", "2i", 0.2049, 0.96, 0.1508], ["Sb", "2i", 0.3083, 0.0334, 0.8532], ["Sb", "2i", 0.3606, 0.168, 0.473], ["Sb", "2i", 0.3928, 0.6721, 0.0293], ["Sb", "2i", 0.4448, 0.5336, 0.6462], ["Se", "2i", 0.0186, 0.1958, 0.7832], ["Se", "2i", 0.0961, 0.8691, 0.944], ["Se", "2i", 0.2711, 0.3048, 0.2863], ["S", "2i", 0.0633, 0.0613, 0.3783], ["S", "2i", 0.1461, 0.3757, 0.5458], ["S", "2i", 0.187, 0.5591, 0.1204], ["S", "2i", 0.2284, 0.6893, 0.7044], ["S", "2i", 0.3143, 0.4431, 0.8739], ["S", "2i", 0.3492, 0.6203, 0.4515], ["S", "2i", 0.3983, 0.1231, 0.0468], ["S", "2i", 0.4345, 0.9414, 0.6212], ["S", "2i", 0.4776, 0.8063, 0.2051]], "relaxed_in": "r²SCAN+rVV10", "starting_structure": "an ordered model of a disordered alloy, made by putting other elements into a structure from the Materials Project or the Crystallography Open Database and relaxing it with the learned potential PET-OMat"}, "values": {"host_band_gap_eV": 1.68, "stable_charges": [1, -1], "transition_levels": [{"charges": "+1/-1", "above_valence_band_eV": 0.95, "below_conduction_band_eV": 0.73}], "formation_energy_with_fermi_level_at_valence_band_top_eV": {"+1": -0.4, "0": 0.94, "-1": 1.5}, "formation_energy_with_fermi_level_in_mid_gap_eV": 0.44, "growth_for_these_energies": {"favours_the_defect": "most", "chemical_potentials_from_elements_at_0_K_eV": {"Te": -0.02, "Sb": -0.71}, "in_equilibrium_with": ["solid Sb₂S₃ from the Materials Project", "solid SbSe₂ (structure by analogy)", "solid Te₂Se from our own calculations"]}, "capture_of_a_carrier": {"charge_before": 0, "captures": "electron", "zero_phonon_line_eV": 1.11, "relaxation_energy_eV": 0.89, "mean_phonon_energy_meV": 15, "huang_rhys_factor": 60.7, "classical_barrier_to_nonradiative_capture_eV": 0.01, "emission_peak_if_radiative_eV": null, "emission_width_at_300_K_eV": null}}, "ground_state": {"method": "r²SCAN+rVV10", "program": "our DFT code", "energy_above_hull_meV_per_atom": 4, "magnetic_order": "none"}, "notes_on_the_results": {"notes": ["Aligned by the mean electrostatic potential, HSE06's valence-band top lies 0.23 eV below r²SCAN+rVV10's, and its conduction-band bottom 0.16 eV above r²SCAN+rVV10's, whose gap is 1.29 eV with the supercell's settings. These values leave out spin–orbit coupling, which narrows the ground state's gap by 0.04 eV. Unless it is said below, a deep level stays put while those edges move, so its depth changes by that edge's shift.", "The level (+1/−1) takes more than one electron at once (negative U), and there the charge 0 lies 0.39 eV higher.", "At a charge of +1, it has 4 S at 2.38 to 2.84 Å and 1 Se at 2.72 Å, where Sb had 4 S at 2.46 to 2.86 Å and 1 Se at 2.79 Å. At a charge of −1, it has 1 S at 2.43 Å and 1 Se at 2.58 Å, where Sb had 4 S at 2.46 to 2.86 Å and 1 Se at 2.79 Å (of which 3 S are now 3.49 to 3.91 Å away), and lies 1.2 Å off the site.", "These energies put the crystal 4 meV per atom above its competing phases of other formulas, which is within the functional's error, so it is taken as level with them, which narrows the chemical potentials' range or fixes them.", "At a charge of 0 the defect can capture an electron from the conduction-band bottom, which frees 1.11 eV. The atoms then move, by 14.2 amu^½ Å in mass-weighted distance, and give 0.89 eV to phonons, so the emission peaks at 0.22 eV. Of that relaxation, 0.12 eV is the correction for the cell's size, mostly for the ions' polarisation beyond it. The motion and its forces are only those within the cell. By the forces that set off that motion, the phonons' mean energy is 15 meV, and so the Huang–Rhys factor is 61. That makes the band 0.27 eV wide at half its height in the cold, and 0.51 eV at 300 K. The two states' parabolas cross 0.01 eV up, which is the classical barrier to capture without light. Any error in HSE06's gap passes into these energies. This capture is at the level (0/−1), 0.57 eV above the valence-band top and 1.11 eV below the conduction-band bottom. That isn't among the levels above, since the state at a charge of 0 misses being stable by 0.39 eV where it comes nearest. In that state, with one unpaired electron and 71% of the atoms' spin on one Te and one S, it has 4 S at 2.56 to 2.91 Å and 1 Se at 2.67 Å, where Sb had 4 S at 2.46 to 2.86 Å and 1 Se at 2.79 Å. Stiff modes rule the phonons' mean energy, so the Huang–Rhys factor is a lower bound. By these energies so much of what the capture frees goes to phonons that it would hardly give light, so its peak and width are only for information. In our tests in GaN, this method's emission peaks were 0.15 to 0.9 eV too low.", "With the Fermi level less than 0.40 eV above the valence-band top, or less than 0.18 eV below the conduction-band bottom, its energy is below zero, so it would form until it had pushed the Fermi level back."]}, "run_times": {"this_property": ["Our DFT code, r²SCAN single point, 2 runs (40 atoms): 12 s (12 k-points) and 31 s (45 k-points) on 16 vCPUs (AMD EPYC).", "Our DFT code, r²SCAN single point with band energies, 6 runs (40 atoms): from 18 s (12 k-points, bands at 15 k-points) to 62 s (12 k-points, bands at 69 k-points) on 16 vCPUs (AMD EPYC), summing to 3.8 min.", "Our DFT code, HSE06 single point with band energies (40 atoms, 6 k-points, bands at 5 k-points): 7.8 min on 32 vCPUs (AMD EPYC).", "Our DFT code, r²SCAN DFPT Γ-point phonons, permittivity and Born charges with their ground state (40 atoms, 24 k-points, further k-points of its own for the field's response): 13 min on 16 vCPUs (AMD EPYC).", "Our DFT code, r²SCAN DFPT Γ-point phonons with their ground state (40 atoms, 90 k-points): 33 min on 16 vCPUs (AMD EPYC).", "pydefect, finite-size charge corrections, 22 runs: 2 to 5 s each on 4 vCPUs (AMD EPYC), summing to 75 s.", "Its runs, timed or not, include those on the perfect crystal, and any on an element, but not those behind its hull of competing phases."]}}